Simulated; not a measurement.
{"formula": "K3AlF6", "space_group": "I4/m", "property": "band gap under pressure", "method": {"name": "r²SCAN, from cells of slightly less and more volume with the shape and atoms relaxed, at 0 K", "program": "dft", "known_error": "In our tests of r²SCAN on nine mostly stiff crystals without moments, the gap's dE/d ln V was on average 1.0 eV from the measured one and its dE/dP 7 meV per GPa, though a soft crystal's error per GPa can be many times that."}, "notes": ["The remaining notes are on the crystal's structure and ground state.", "The gap of a halide in r²SCAN is typically 25 to 35% too narrow, by our tests."], "caution": "Some of these results are doubtful; see the notes after them.", "values": {"gap_slope_with_pressure_meV_per_GPa": null, "gap_slope_with_log_volume_eV": null, "least_direct_gap_slope_with_log_volume_eV": null, "hydrostatic_bulk_modulus_GPa": 43.1}, "structure": {"cell": {"a": 13.263, "c": 8.573}, "sites": [["K", "2a", 0, 0, 0], ["K", "4d", 0, 0.5, 0.25], ["K", "8h", 0.2373, 0.4108, 0], ["K", "16i", 0.1044, 0.2172, 0.228], ["Al", "2b", 0, 0, 0.5], ["Al", "8h", 0.0925, 0.696, 0], ["F", "4e", 0, 0, 0.2908], ["F", "8h", 0.0364, 0.3529, 0], ["F", "8h", 0.0405, 0.8208, 0], ["F", "8h", 0.1416, 0.571, 0], ["F", "8h", 0.2195, 0.7495, 0], ["F", "8h", 0.3763, 0.5619, 0], ["F", "16i", 0.0938, 0.6976, 0.2125]], "relaxed_in": "r²SCAN", "starting_structure": "a calculated one from the Materials Project"}, "ground_state": {"method": "r²SCAN", "program": "dft", "energy_above_hull_meV_per_atom": 0, "band_gap_eV": 7.6, "magnetic_order": "none"}, "notes_on_the_results": {"notes": ["With 2% less and more volume (steps of 0.02 in ln V), and the shape and atoms relaxed, the pressure changes by +0.91 and −0.82 GPa, which is a bulk modulus of 43.1 GPa. Each 1% of volume changes a by 0.35% and c by 0.29%.", "The r²SCAN gap changes by +121 meV when squeezed and by −149 meV when stretched. Those make no single slope. The squeezed side alone gives a dE/d ln V of −6.03 eV and the stretched side −7.44, and neither counts as a result.", "The least direct gap changes by +122 meV when squeezed and by −149 meV when stretched. Those make no single slope. The squeezed side alone gives a dE/d ln V of −6.09 eV and the stretched side −7.44, and neither counts as a result.", "Its elastic constants didn't settle whether the structure is mechanically stable, and these results are for it with its symmetry kept."]}, "run_times": {"this_property": ["r²SCAN relaxation in a fixed cell, 5 runs (50 atoms, 48 k-points): from 22 s (2 steps) to 67 s (5 steps) on 16 vCPUs, summing to 3.2 min.", "r²SCAN single point with band energies, 3 runs (50 atoms, 3×3×3 k-mesh): from 15 s (bands at 9 k-points) to 19 s (bands at 10 k-points) on 16 vCPUs, summing to 51 s.", "Together these used 65 vCPU-minutes."]}}